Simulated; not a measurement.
{"formula": "MgSiP2", "space_group": "I-42d", "property": "relaxed structure and ground state", "method": {"name": "r²SCANh", "program": "dft", "in_general": "The crystal is relaxed with density functional theory in a plane-wave PAW code, using r²SCANh, a hybrid of r²SCAN with a tenth of exact exchange, with spin. DFT starts from a learned potential's guess (PET-MAD or PET-OMat) where that lies near the starting structure, and from the starting structure too where the guess goes far. A few collinear magnetic orders are tried wherever a moment survives, and the relaxation keeps the starting symmetry unless such an order lowers it. All this is at 0 K, for perfectly ordered crystals, without zero-point energy, spin–orbit coupling, a Hubbard U or long-range dispersion forces. Here r²SCAN relaxes each crystal first and searches its magnetic orders. r²SCANh then relaxes it again on a coarser k-mesh, and its energy is corrected to the usual mesh by the change that r²SCAN shows between the two. That leaves an error of about 2 meV per atom in an insulator, and up to 20 in a metal. Where both functionals give a crystal no moments and a gap of over 0.15 eV, and r²SCAN shows that the coarser mesh displaces its structure, that is corrected in the same way."}, "values": {"volume_Å3_per_atom": 20.77, "density_g_per_cm3": 2.29, "formation_energy_eV_per_atom": -0.539, "band_gap_eV": 2.08, "least_direct_gap_eV": 2.08, "magnetic_order": "none"}, "structure": {"cell": {"a": 5.714, "c": 10.176}, "sites": [["Mg", "4a", 0, 0, 0], ["Si", "4b", 0, 0, 0.5], ["P", "8d", 0.2929, 0.25, 0.125]], "relaxed_in": "r²SCANh", "starting_structure": "a calculated one from the Open Quantum Materials Database", "before_relaxation": {"space_group": "I-42d", "cell": {"a": 5.737, "c": 10.253}, "sites": [["Mg", "4a", 0, 0, 0], ["Si", "4b", 0, 0, 0.5], ["P", "8d", 0.2911, 0.25, 0.125]]}}, "notes_on_the_results": {"notes": ["Relaxed MgSiP₂: space group I-42d, 8 atoms in the primitive cell, 20.77 Å³ per atom, 2.29 g/cm³", "Neighbours: Mg has 4 P at 2.54 Å [MgP₄ tetrahedron, angles 105 to 120°]. Si has 4 P at 2.25 Å [SiP₄ tetrahedron]. P has 2 Si at 2.25 Å (117° apart) and 2 Mg at 2.54 Å. The shortest Mg–Mg distance is 3.83 Å, Mg–Si 3.83 Å and Si–Si 3.83 Å.", "Formation energy: −0.539 eV per atom, from hcp Mg (space group P6_3/mmc), Si (space group Fd-3m) and black P (space group Cmce; measured enthalpies start from red P or else from white P, which lies higher).", "Magnetism: no moments.", "r²SCAN had relaxed the crystal to 20.86 Å³ per atom.", "Band gap (r²SCANh): 2.08 eV, direct, at Γ. On this structure r²SCAN's gap is 1.61 eV, and direct."]}, "run_times": {"this_calculation": ["r²SCAN single point, 4 runs (8 atoms): from 5 s to 12 s (both of those: 245 k-points) on 4 vCPUs, summing to 34 s.", "r²SCAN relaxation (8 atoms, 75 k-points, 4 steps): 11 s on 4 vCPUs (AMD EPYC).", "r²SCANh relaxation (8 atoms, 32 k-points, 4 steps): 52 s on 16 vCPUs (Intel Xeon).", "r²SCAN single point with band energies, 2 runs (8 atoms, 75 k-points): 9 s (bands at 3 k-points) and 19 s (bands at 59 k-points) on 4 vCPUs (Intel Xeon).", "r²SCANh single point with band energies (8 atoms, 75 k-points, bands at 4 k-points): 33 s on 16 vCPUs (AMD EPYC).", "Together these used 28 vCPU-minutes."]}}